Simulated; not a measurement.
{"formula": "ZnBeTe2", "space_group": "Pmn2_1", "property": "point defect", "of": {"defect": "Al on Be's site"}, "method": {"name": "r²SCAN+rVV10 supercell at one k-point, searched from several starting structures in PBEsol, corrected for its size, and set against HSE06's band edges", "program": "VASP 6.6.1, with our DFT code for the band edges and the permittivity, and pydefect 0.10.1 for the correction"}, "notes": ["Charges from +1 to −1 were calculated, in a supercell of 48 atoms whose images lie 9.9 Å apart. There, at one mean-value k-point, away from Γ, VASP relaxed twelve defect structures with PBEsol, and then, with r²SCAN+rVV10, the best at each charge that the defect held. A relaxation stops, often at its first step in the second functional, once it is predicted to gain under 4 meV more in the first or 8 meV in the second, and that gain is counted. One that runs out of steps may have up to 50 meV left. The size correction (after Kumagai and Oba) uses a static permittivity of 9.0 to 9.3 by axis.", "The remaining notes are on the crystal's structure and ground state.", "The gap in r²SCAN+rVV10 is typically 20 to 30% too narrow, by our tests.", "With spin–orbit coupling a gap in r²SCAN+rVV10 is usually too narrow, so it needn't be nearer the real one than the gap without."], "caution": "Some of these results are doubtful; see the notes after them.", "values": {"host_band_gap_eV": 2.57, "stable_charges": [1, -1], "transition_levels": [{"charges": "+1/-1", "above_valence_band_eV": 1.94, "below_conduction_band_eV": 0.63}], "formation_energy_with_fermi_level_at_valence_band_top_eV": {"+1": -0.59, "-1": 3.29}, "formation_energy_with_fermi_level_in_mid_gap_eV": 0.69, "growth_for_these_energies": {"favours_the_defect": "most", "chemical_potentials_from_elements_at_0_K_eV": {"Al": -0.01, "Be": 0.0}, "in_equilibrium_with": ["the phases into which the crystal would decompose, in its place", "elemental Be", "solid BeTe from the Materials Project", "solid ZnTe from the Materials Project", "solid ZnAl₂Te₄ from the Materials Project"]}}, "structure": {"cell": {"a": 4.121, "b": 7.19, "c": 6.796}, "sites": [["Zn", "2a", 0, 0.0901, 0], ["Be", "2a", 0, 0.4222, 0.4972], ["Te", "2a", 0, 0.1013, 0.3837], ["Te", "2a", 0, 0.4316, 0.8623]], "relaxed_in": "r²SCAN+rVV10", "starting_structure": "a calculated one from the Alexandria database"}, "ground_state": {"method": "r²SCAN+rVV10", "program": "our DFT code", "energy_above_hull_meV_per_atom": 24, "magnetic_order": "none"}, "notes_on_the_results": {"notes": ["Aligned by the mean electrostatic potential, HSE06's valence-band top lies 0.27 eV below r²SCAN+rVV10's, and its conduction-band bottom 0.21 eV above r²SCAN+rVV10's, whose gap is 2.10 eV with the supercell's settings. These values leave out spin–orbit coupling, which narrows the ground state's gap by 0.25 eV. Unless it is said below, a deep level stays put while those edges move, so its depth changes by that edge's shift.", "The level (+1/−1) takes more than one electron at once (negative U), and there the charge 0 lies 0.15 eV higher with its electron self-trapped (and its self-interaction taken out).", "At a charge of +1, it has 4 Te at 2.60 to 2.64 Å, where Be had 4 Te at 2.43 to 2.49 Å. At a charge of −1, it has 3 Te at 2.69 to 2.82 Å and 2 Zn at 2.76 to 2.81 Å, where Be had 4 Te at 2.43 to 2.49 Å (of which 1 Te is now 4.13 Å away), and lies 1.8 Å off the site.", "These energies put the crystal 24 meV per atom above its competing phases of other formulas, which is within the functional's error, so it is taken as level with them, which narrows the chemical potentials' range or fixes them.", "The following capture's numbers are only for information, and aren't settled, since one of its two states is never stable. At a charge of 0 the defect can capture a hole from the valence-band top, which frees 2.09 eV. The atoms then move, by 5.3 amu^½ Å in mass-weighted distance, and give 0.50 eV to phonons, so the emission peaks at 1.58 eV. Of that relaxation, 0.05 eV is the correction for the cell's size, mostly for the ions' polarisation beyond it. The motion and its forces are only those within the cell. By the forces that set off that motion, the phonons' mean energy is 25 meV, and so the Huang–Rhys factor is 20. That makes the band 0.26 eV wide at half its height in the cold, and 0.39 eV at 300 K. The two states' parabolas cross 1.2 eV up, which is the classical barrier to capture without light. Any error in HSE06's gap passes into these energies. This capture is at the level (+1/0), 2.09 eV above the valence-band top and 0.48 eV below the conduction-band bottom. That isn't among the levels above, since the state at a charge of 0 misses being stable by 0.15 eV where it comes nearest. In that state the electron traps itself. 26% of its orbital is on one Al, with 41% in all on three Te nearby. The Al's 4 bonds to Te, of 2.60 to 2.64 Å, lengthen by between 0.05 and 0.14 Å. The Al moves 0.33 Å relative to those neighbours.", "With the Fermi level at the valence-band top, the formation energy is 1.49 eV at a charge of 0. By these runs that charge is never stable.", "With the Fermi level less than 0.59 eV above the valence-band top its energy is below zero, so it would form until it had pushed the Fermi level back.", "Only the nearest neighbours are listed, so longer bonds may be left out. HSE06 often makes so wide a gap too narrow, by a few tenths of an eV or, in the widest, by over 2 eV, so levels may lie further from one edge or both than is given, and one just inside the true gap may be missed. The edges' error also passes into the formation energies of charged states, and of those with a shallow or localised carrier."], "on_the_method": {"known_error": "Twenty donors' levels were 0.15 eV from measured ones on average, but the seven deeper than 0.1 eV were 0.4 off and the worst 1.4; formation energies were 0.5 eV off for Schottky and Frenkel pairs, nearly all in halides, and a like calculation of neutral oxygen vacancies was 0.8 eV off."}}, "run_times": {"this_property": ["Our DFT code, r²SCAN single point, 2 runs (8 atoms): 4 s (54 k-points) and 10 s (180 k-points) on 4 vCPUs (AMD EPYC).", "Our DFT code, r²SCAN single point with band energies, 4 runs (8 atoms, 54 k-points): from 6 s (bands at 7 k-points) to 14 s (bands at 78 k-points) on 4 vCPUs (AMD EPYC), summing to 34 s.", "Our DFT code, HSE06 single point with band energies (8 atoms, 54 k-points, bands at 3 k-points): 48 s on 16 vCPUs (AMD EPYC).", "Our DFT code, r²SCAN single point with band energies (8 atoms, 108 k-points, bands at 4 k-points): 16 s on 4 vCPUs (AMD EPYC).", "Our DFT code, r²SCAN DFPT Γ-point phonons, permittivity and Born charges with their ground state (8 atoms, 72 k-points, further k-points of its own for the field's response): 38 s on 16 vCPUs (AMD EPYC).", "pydefect, finite-size charge corrections, 14 runs: 2 to 3 s each on 4 vCPUs, summing to 31 s.", "Its runs, timed or not, include those on the perfect crystal, and any on an element, but not those behind its hull of competing phases."]}}